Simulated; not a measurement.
{"formula": "C16H18O2", "space_group": "Fdd2", "property": "electric field gradients and quadrupole couplings", "method": {"name": "r²SCAN+rVV10", "program": "dft", "known_error": "In our tests on 74 crystals, 83 quadrupole couplings of various elements lay typically 10% from the measured ones, and within 25% four times in five, though small ones can be far off."}, "notes": ["The gradients are for atoms at rest. Vzz is the tensor's principal value of largest size. A coupling is the size of eQVzz/h, for the isotope's tabulated quadrupole moment Q (Stone, IAEA, INDC(NDS)-0833, 2021). A site's number counts its element's sites in the structure's order.", "Our tests had no ²H. Where water or a CH₃, NH₃ or NH₄ group turns, a measured coupling is an average, and can be far smaller.", "The remaining notes are on the crystal's structure and ground state.", "In a crystal of molecules, the gap in r²SCAN+rVV10 was typically 35 to 45% narrower than by G₀W₀ in our tests."], "values": {"sites": {"C1": {"Vzz_1e21_V_per_m2": 2.97, "asymmetry": 0.33}, "C2": {"Vzz_1e21_V_per_m2": 1.58, "asymmetry": 0.68}, "C3": {"Vzz_1e21_V_per_m2": 4.44, "asymmetry": 0.09}, "C4": {"Vzz_1e21_V_per_m2": 2.18, "asymmetry": 0.16}, "C5": {"Vzz_1e21_V_per_m2": 0.65, "asymmetry": 0.27}, "C6": {"Vzz_1e21_V_per_m2": -3.39, "asymmetry": 0.13}, "C7": {"Vzz_1e21_V_per_m2": 1.69, "asymmetry": 0.22}, "C8": {"Vzz_1e21_V_per_m2": 2.77, "asymmetry": 0.25}, "H1": {"Vzz_1e21_V_per_m2": 2.78, "asymmetry": 0.09, "isotope": "2H", "quadrupole_coupling_size_MHz": 0.192, "highest_NQR_line_MHz": 0.149}, "H2": {"Vzz_1e21_V_per_m2": 2.86, "asymmetry": 0.08, "isotope": "2H", "quadrupole_coupling_size_MHz": 0.198, "highest_NQR_line_MHz": 0.153}, "H3": {"Vzz_1e21_V_per_m2": 2.86, "asymmetry": 0.09, "isotope": "2H", "quadrupole_coupling_size_MHz": 0.198, "highest_NQR_line_MHz": 0.153}, "H4": {"Vzz_1e21_V_per_m2": 2.78, "asymmetry": 0.03, "isotope": "2H", "quadrupole_coupling_size_MHz": 0.192, "highest_NQR_line_MHz": 0.146}, "H5": {"Vzz_1e21_V_per_m2": 2.89, "asymmetry": 0.07, "isotope": "2H", "quadrupole_coupling_size_MHz": 0.2, "highest_NQR_line_MHz": 0.153}, "H6": {"Vzz_1e21_V_per_m2": 2.65, "asymmetry": 0.08, "isotope": "2H", "quadrupole_coupling_size_MHz": 0.183, "highest_NQR_line_MHz": 0.141}, "H7": {"Vzz_1e21_V_per_m2": 2.81, "asymmetry": 0.04, "isotope": "2H", "quadrupole_coupling_size_MHz": 0.194, "highest_NQR_line_MHz": 0.148}, "H8": {"Vzz_1e21_V_per_m2": 2.68, "asymmetry": 0.09, "isotope": "2H", "quadrupole_coupling_size_MHz": 0.185, "highest_NQR_line_MHz": 0.143}, "H9": {"Vzz_1e21_V_per_m2": 2.77, "asymmetry": 0.04, "isotope": "2H", "quadrupole_coupling_size_MHz": 0.191, "highest_NQR_line_MHz": 0.145}, "O": {"Vzz_1e21_V_per_m2": 17.5, "asymmetry": 0.69, "Vzz_axis": "at 31° to its shortest bond (to C)", "isotope": "17O", "quadrupole_coupling_size_MHz": 10.8, "highest_NQR_line_MHz": 3.02}}}, "structure": {"cell": {"a": 15.108, "b": 19.649, "c": 8.575}, "sites": [["C", "16b", 0.0268, 0.1921, 0], ["C", "16b", 0.046, 0.4875, 0.2421], ["C", "16b", 0.0569, 0.3944, 0.8743], ["C", "16b", 0.0614, 0.2301, 0.1227], ["C", "16b", 0.0672, 0.3325, 0.5034], ["C", "16b", 0.0803, 0.447, 0.1206], ["C", "16b", 0.0818, 0.1755, 0.8744], ["C", "16b", 0.1012, 0.002, 0.8676], ["H", "16b", 0.0012, 0.3883, 0.7951], ["H", "16b", 0.0198, 0.243, 0.2212], ["H", "16b", 0.0553, 0.1448, 0.7803], ["H", "16b", 0.0709, 0.3855, 0.5417], ["H", "16b", 0.0746, 0.0328, 0.9616], ["H", "16b", 0.0828, 0.3443, 0.9062], ["H", "16b", 0.097, 0.3315, 0.3874], ["H", "16b", 0.1093, 0.4239, 0.8178], ["H", "16b", 0.1075, 0.3023, 0.5833], ["O", "16b", 0.0227, 0.4295, 0.0063]], "relaxed_in": "r²SCAN+rVV10", "starting_structure": "a measured one from the Crystallography Open Database"}, "ground_state": {"method": "r²SCAN+rVV10", "program": "dft", "energy_above_hull_meV_per_atom": 162, "magnetic_order": "none"}, "notes_on_the_results": {"notes": ["By Löwdin's projections, O's p orbital along the axis of Vzz holds 1.25 electrons, and the two across it 1.73 each on average. These counts move charge from anions to cations, so they compare only between sites with like neighbours, and to about 0.03 electron. In our tests such counts followed large changes of a gradient, but not always those of about 10%."]}, "run_times": {"this_property": ["r²SCAN+rVV10 single point with electric field gradients (72 atoms, 75 k-points): 31 s on 16 vCPUs (Intel Xeon).", "r²SCAN+rVV10 single point (72 atoms, 75 k-points): 58 s on 16 vCPUs (Intel Xeon).", "Together these used 24 vCPU-minutes."]}}